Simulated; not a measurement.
{"formula": "MnCo3P4", "space_group": "Pm", "property": "plasma frequency and Fermi velocity", "method": {"name": "r²SCAN", "program": "The DFT code and BoltzTraP2 26.3.1", "known_error": "In our tests on 28 metals, its plasma frequencies missed the measured ones by 13% in the median and were mostly too high, most of all in the magnets Fe and FeSn, at 1.7 and 2.6 times the measured."}, "notes": ["BoltzTraP2 interpolated the bands from 602 irreducible k-points. The sums over the Fermi surface are at 300 K, without spin–orbit coupling. The plasma frequency is Drude's, unscreened. All electrons are taken to have one mean free path λ, which isn't calculated. Correlations that make electrons heavier are left out.", "These are the figures of the magnetic order that is given, and can change much with that order.", "The remaining notes are on the crystal's structure and ground state.", "r²SCAN puts the magnetic metals Cr, Fe and Co too low in energy beside many of their compounds, so one that has been made can seem unstable, most of all where that element is among its competing phases.", "r²SCAN can give a metal moments that are too large, or that the real one lacks, and can choose the wrong order."], "caution": "The crystal's structure or ground state is in some doubt; see the notes after the results.", "structure": {"cell": {"a": 5.026, "b": 3.226, "c": 5.595, "beta": 90.16}, "sites": [["Mn", "1a", 0, 0, 0], ["Co", "1a", 0.4985, 0, 0.1057], ["Co", "1b", 0.5009, 0.5, 0.5093], ["Co", "1b", 1.0017, 0.5, 0.6008], ["P", "1a", 0.1853, 0, 0.3807], ["P", "1a", 0.6929, 0, 0.725], ["P", "1b", 0.3055, 0.5, 0.8849], ["P", "1b", 0.8064, 0.5, 0.2275]], "relaxed_in": "r²SCAN", "starting_structure": "a calculated one from the Open Quantum Materials Database"}, "values": {"plasma_frequency_eV": 2.79, "rms_fermi_velocity_1e5_m_per_s": 4.28, "resistivity_times_mean_free_path_1e-16_ohm_m2": 29.7, "lowest_plasma_frequency_eV": 2.33, "highest_plasma_frequency_eV": 3.49, "resistivity_times_mean_free_path_along_best_axis_1e-16_ohm_m2": 18.4, "resistivity_times_mean_free_path_along_worst_axis_1e-16_ohm_m2": 44.8, "spin_polarisation_of_current_percent": 47}, "ground_state": {"method": "r²SCAN", "program": "dft", "energy_above_hull_meV_per_atom": 32, "magnetic_order": "ferromagnetic", "kind_of_order_is_decided_in_this_method": false}, "notes_on_the_results": {"notes": ["The plasma frequency is 3.49 eV along b, 2.40 at 10° from c and 2.33 at 10° from the normal to the bc plane, with a root mean square of 2.79.", "The resistivity times λ is 18.4 × 10⁻¹⁶ Ω m² along b, 41.6 at 17° from the normal to the bc plane and 44.8 at 17° from c, with a harmonic mean of 29.7.", "The mean plasma frequency is 2.39 eV for the majority spin and 1.43 eV for the minority spin, which add in squares. In these sums the two spins have 0.08 and 0.10 states per eV and atom, with root-mean-square velocities of 5.50 and 2.95 × 10⁵ m/s. With one relaxation time, the current's spin polarisation is 47%, in favour of the majority spin.", "The remaining notes are on the crystal's structure and ground state.", "The magnetic order is undecided, since the lowest states are too close to rank with confidence."]}, "run_times": {"this_property": ["r²SCAN single point with band energies, 3 runs (8 atoms, 1,000 k-points, spin-polarised): from 40 s (bands at 222 k-points) to 49 s (bands at 602 k-points) on 16 vCPUs (AMD EPYC), summing to 2.2 min.", "BoltzTraP2, band interpolation and Boltzmann transport, 2 runs (8 atoms, 7 bands): 5 s (222 irreducible k-points) and 6 s (602 irreducible k-points) on 4 vCPUs (AMD EPYC).", "Together these used 36 vCPU-minutes."]}}